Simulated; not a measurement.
{"formula": "GaAl7N8", "space_group": "Cm", "property": "refractive index and optical absorption", "method": {"name": "r²SCAN by independent particles, moved to HSE06's gap, without excitons, local fields, phonons or spin–orbit coupling", "program": "dft", "known_error": "In our tests on 54 crystals with direct gaps over 1.2 eV, it missed the refractive index measured below the gap by 3% on average, while Abbe numbers were about a quarter too high, and absorption near the edge was often only half the measured."}, "notes": ["The remaining notes are on the crystal's structure and ground state.", "The gap in r²SCAN is typically 20 to 30% too narrow, by our tests."], "structure": {"cell": {"a": 10.018, "b": 6.231, "c": 7.364, "beta": 132.88}, "sites": [["Ga", "2a", 0, 0, 0], ["Al", "2a", 0.0854, 0, 0.6667], ["Al", "2a", 0.5012, 0, 0.0005], ["Al", "2a", 0.5827, 0, 0.666], ["Al", "4b", 0.2511, 0.2502, 0.5007], ["Al", "4b", 0.3348, 0.2494, 0.1681], ["N", "2a", 0.3109, 0, 0.0007], ["N", "2a", 0.3929, 0, 0.6667], ["N", "2a", 0.8053, 0, 1], ["N", "2a", 0.8928, 0, 0.6602], ["N", "4b", 0.0613, 0.2506, 0.5007], ["N", "4b", 0.1471, 0.2547, 0.1709]], "relaxed_in": "r²SCAN", "starting_structure": "an ordered model of a disordered alloy, made by putting other elements into a structure from the Materials Project or the Crystallography Open Database and relaxing it with the learned potential PET-OMat"}, "values": {"refractive_index_at_long_wavelengths": 2.02, "electronic_permittivity": 4.08, "refractive_index_at_589_nm": 2.06, "refractive_index_at_589_nm_by_polarisation": {"along b": 2.04, "perpendicular to the ab plane": 2.04, "along a": 2.08}, "birefringence_at_long_wavelengths": 0.034, "birefringence_at_589_nm": 0.038, "abbe_number": 42, "onset_of_direct_absorption_at_1_per_μm_eV": 5.29, "onset_above_band_gap_eV": 0.07, "onset_of_direct_absorption_at_10_per_μm_eV": 6.08, "direct_absorption_at_589_nm_per_μm": 0, "efficiency_of_an_ideal_solar_cell_0.5_μm_thick_by_direct_absorption_percent": 0.0}, "ground_state": {"method": "r²SCAN", "program": "dft", "energy_above_hull_meV_per_atom": 3, "magnetic_order": "none"}, "notes_on_the_results": {"notes": ["Every transition is moved up by 0.76 eV, which makes the least direct gap 5.23 eV, as in HSE06. That is also its band gap.", "The transition across r²SCAN's least direct gap, at Γ, is allowed: its Kane energy 2|p|²/m is 4.48 eV, as a mean over polarisations.", "Some polarisation reaches 1 per μm at 5.24 eV, and at 5.40 eV all of them do, a spread of 0.16 eV. The first polarisation lies at 3° from a and the last nearly perpendicular to the ab plane, 89° apart.", "Up to 12 eV, the mean ε₂, smoothed, has a peak of 7.9 at 9.0 eV.", "The onsets share the error of HSE06's gap. In our tests on crystals other than halides to which it gave 4 to 6 eV, HSE06 missed 14 measured band gaps by 0.4 eV on average, nearly always too narrow, and 28 edges of absorption by as much, either way."]}, "run_times": {"this_property": ["HSE06 single point (16 atoms, 32 k-points): 20 s on 16 vCPUs (AMD EPYC).", "r²SCAN single point with independent-particle optics, 2 runs (16 atoms, 100 k-points): 14 s (1 k-point for the optics, 26 empty bands) and 2.3 min (41 empty bands) on 4 vCPUs (AMD EPYC).", "Together these used 16 vCPU-minutes."]}}